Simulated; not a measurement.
{"series": "Capture at the (-1/-2) level of C_Si in 4H-SiC, alone and with a neighbouring defect", "what_changes": "the neighbour", "about": "These values are gathered from the members' own records, and the series may have further members that aren't given here. A pair of members is compared in the methods that have both. The methods disagree on it if two put it in opposite orders, each by more than any stated margin, and it's otherwise too close to tell if one is within that margin. Signs are counted likewise. A percentage is null where the mean size is within the margin. Agreement between methods doesn't show that they're right.", "quantities": [{"quantity": "the level above the valence band, in eV", "methods_and_checks": ["DFT, in supercells of 120 to 224 sites, with the screened hybrid HSE06, r²SCAN with 1/ε∞ of exact exchange (DD-r²SCAN), the middle-range hybrid HISS and plain r²SCAN. Each has its own band edges and its own curves, along the line between the two charges' minima. A small v is a vacancy. HSE06's levels passed their lab check, missing 55 measured ones, mostly in Si, Ge and GaN, by 0.13 eV on average (10% of the gap), while HISS's and r²SCAN's failed it. HSE06's differences within a host missed by 0.14 eV, nearly their own mean size, its only three in oxides were about 0.4 eV too shallow, and no gate oxide or silicon nitride was checked."], "members": [{"member": "C_Si–v_Si", "note": "It lies on the hexagonal site of Si and the quasi-cubic site of Si. Its own record has further notes.", "HSE06": 2.39, "DD-r²SCAN": 2.55, "HISS": 2.74, "r²SCAN": 2.0}, {"member": "C_Si–Mg_Si", "note": "It lies on the quasi-cubic site of Si and the quasi-cubic site of Si.", "HSE06": 1.52, "DD-r²SCAN": 1.7, "HISS": 1.86, "r²SCAN": 1.2}], "agreement": {"margin": 0.03, "all methods": {"on_each_member's_sign": {"agree": 2, "disagree": 0}, "on_each_pair's_order": {"agree": 1, "disagree": 0}}, "DD-r²SCAN against HSE06": {"on_each_member's_sign": {"agree": 2, "disagree": 0}, "on_each_pair's_order": {"agree": 1, "disagree": 0}, "mean_difference": 0.17, "mean_absolute_difference_as_percent_of_the_mean_size": 8.7, "mean_absolute_difference_in_changes_between_members_as_percent_of_their_mean_size": 2.3}, "HISS against HSE06": {"on_each_member's_sign": {"agree": 2, "disagree": 0}, "on_each_pair's_order": {"agree": 1, "disagree": 0}, "mean_difference": 0.345, "mean_absolute_difference_as_percent_of_the_mean_size": 17.6, "mean_absolute_difference_in_changes_between_members_as_percent_of_their_mean_size": 1.1}, "r²SCAN against HSE06": {"on_each_member's_sign": {"agree": 2, "disagree": 0}, "on_each_pair's_order": {"agree": 1, "disagree": 0}, "mean_difference": -0.355, "mean_absolute_difference_as_percent_of_the_mean_size": 18.2, "mean_absolute_difference_in_changes_between_members_as_percent_of_their_mean_size": 8.0}}}, {"quantity": "the mean of the two charges' relaxation energies, in eV", "methods_and_checks": ["DFT, in supercells of 120 to 224 sites, with the screened hybrid HSE06, r²SCAN with 1/ε∞ of exact exchange (DD-r²SCAN), the middle-range hybrid HISS and plain r²SCAN. Each has its own band edges and its own curves, along the line between the two charges' minima. A small v is a vacancy. These missed their lab check: 20 in HSE06, mostly in GaN, were too large by 0.17 eV on average (53% of their mean), as an offset and not a factor, though changes within a host were good to 28%."], "members": [{"member": "C_Si–v_Si", "note": "It lies on the hexagonal site of Si and the quasi-cubic site of Si. Its own record has further notes.", "HSE06": 0.31, "DD-r²SCAN": 0.34, "HISS": 0.39, "r²SCAN": 0.27}, {"member": "C_Si–Mg_Si", "note": "It lies on the quasi-cubic site of Si and the quasi-cubic site of Si.", "HSE06": 0.43, "DD-r²SCAN": 0.45, "HISS": 0.51, "r²SCAN": 0.36}], "agreement": {"margin": 0.03, "all methods": {"on_each_member's_sign": {"agree": 2, "disagree": 0}, "on_each_pair's_order": {"agree": 1, "disagree": 0}}, "DD-r²SCAN against HSE06": {"on_each_member's_sign": {"agree": 2, "disagree": 0}, "on_each_pair's_order": {"agree": 1, "disagree": 0}, "mean_difference": 0.025, "mean_absolute_difference_as_percent_of_the_mean_size": 6.8, "mean_absolute_difference_in_changes_between_members_as_percent_of_their_mean_size": 8.3}, "HISS against HSE06": {"on_each_member's_sign": {"agree": 2, "disagree": 0}, "on_each_pair's_order": {"agree": 1, "disagree": 0}, "mean_difference": 0.08, "mean_absolute_difference_as_percent_of_the_mean_size": 21.6, "mean_absolute_difference_in_changes_between_members_as_percent_of_their_mean_size": 0.0}, "r²SCAN against HSE06": {"on_each_member's_sign": {"agree": 2, "disagree": 0}, "on_each_pair's_order": {"agree": 1, "disagree": 0}, "mean_difference": -0.055, "mean_absolute_difference_as_percent_of_the_mean_size": 14.9, "mean_absolute_difference_in_changes_between_members_as_percent_of_their_mean_size": 25.0}}}, {"quantity": "the classical barrier to capturing an electron, in eV, where the level is in the gap and the curves give one under 2.5", "methods_and_checks": ["DFT, in supercells of 120 to 224 sites, with the screened hybrid HSE06, r²SCAN with 1/ε∞ of exact exchange (DD-r²SCAN), the middle-range hybrid HISS and plain r²SCAN. Each has its own band edges and its own curves, along the line between the two charges' minima. A small v is a vacancy. These missed their lab check: half of 16 in HSE06 were 0.12 to 2.3 eV where the measured activation energy is under 0.09, so a high one doesn't show that the real capture is slow."], "members": [{"member": "C_Si–v_Si", "note": "It lies on the hexagonal site of Si and the quasi-cubic site of Si. Its own record has further notes. HSE06's, HISS's and r²SCAN's rest on an extended curve."}, {"member": "C_Si–Mg_Si", "note": "It lies on the quasi-cubic site of Si and the quasi-cubic site of Si."}]}]}